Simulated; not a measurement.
{"formula": "La3TiSb5", "space_group": "P6_3/mcm", "property": "surface energy and work function", "of": {"face": "(1 0 -1 1)", "terminations": ["TiSb2, with La at 0.66 Å beneath it as cut", "La, with Sb at 0.17 Å beneath it as cut"]}, "method": {"name": "r²SCAN+rVV10 on a slab", "program": "dft", "known_error": "In our r²SCAN tests, work functions were 0.2 eV too low on average and up to 0.7 (37 faces of 16 crystals), and five elements' mean surface energies within 21% of measurement; compounds' are untested."}, "notes": ["The surface stress is rough: in our test on one face of a metal, it went from 0.8 to 1.9 N/m with the mesh and the thickness.", "The slab's two sides differ, so its energy and stress are their means, and any pair of numbers is in the order of the terminations.", "The slab is bare and stoichiometric. A learned potential (PET-OMat) chose its cut and starting positions, from which r²SCAN+rVV10 relaxed it, with its middle held. A reconstruction may have been missed, and no other thickness was tried.", "The values leave out spin–orbit coupling."], "structure": {"cell": {"a": 9.566, "c": 6.278}, "sites": [["La", "6g", 0.3819, 0, 0.25], ["Ti", "2b", 0, 0, 0], ["Sb", "4d", "1/3", "2/3", 0], ["Sb", "6g", 0.7518, 0, 0.25]], "relaxed_in": "r²SCAN+rVV10", "starting_structure": "a calculated one from the Materials Project", "slab": {"atoms": 54, "thickness_A": 15.0, "surface_cell": {"a": 9.57, "b": 11.44, "gamma": 65.3}}}, "values": {"mean_surface_energy_J_per_m2": 1.02, "work_function_eV": [4.34, 3.68], "mean_tensile_surface_stress_averaged_over_directions_N_per_m": 1.4, "outer_atoms_move_out_from_slab_middle_A": [{"Sb": 0.05, "Ti": -0.3}, {"La": -0.24}]}, "ground_state": {"method": "r²SCAN+rVV10", "program": "dft", "energy_above_hull_meV_per_atom": 0, "magnetic_order": "none"}, "notes_on_the_results": {"notes": ["Relaxing forms new Sb–Sb bonds of 2.99 Å in place of severed ones.", "The cut breaks 17.1 La–Sb (3.21 to 3.54 Å), 3.0 La–La (3.87 Å), 3.0 Ti–Sb (2.85 Å), 2.0 Sb–Sb (3.14 Å) and 1.0 Ti–Ti (3.14 Å) bonds per nm², for the two new faces together.", "Another cut of this face gives 0.99 J/m²."]}, "run_times": {"this_property": ["The learned potential PET-OMat, first guess at the structure, which DFT may not use (18 atoms): 7 s on 4 vCPUs (AMD EPYC).", "The learned potential PET-OMat, screening and relaxations of candidate slabs, 4 runs: from 47 s (at most 112 atoms, 1 face) to 3.0 min (at most 112 atoms, 11 faces) on 16 vCPUs, summing to 7.2 min.", "r²SCAN+rVV10 relaxation in a fixed cell, 5 runs (cell with vacuum): from 53 s (36 atoms, 16 k-points, 7 steps) to 8.9 min (108 atoms, 12 k-points, 6 steps) on 16 vCPUs (AMD EPYC), summing to 21 min.", "r²SCAN+rVV10 single point, 10 runs: from 32 s (18 atoms, 396 k-points) to 6.9 min (108 atoms, 20 k-points, cell with vacuum) on 16 vCPUs (AMD EPYC), summing to 24 min.", "Together these used 14 vCPU-hours.", "These runs were for 5 cuts of its faces together."]}}